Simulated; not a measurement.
{"formula": "EuCuGa2", "space_group": "Cmcm", "property": "Mössbauer parameters", "of": {"nucleus": "151Eu"}, "method": {"name": "r²SCAN", "program": "dft", "known_error": "In our tests its isomer shifts missed 26 measured ones by 1.3 mm/s on average, of a range of 14."}, "notes": ["The parameters are for atoms at rest. Velocities are for the γ ray of 21.54 keV. The coupling is eQVzz, for the ground level's tabulated quadrupole moment Q of +903 mb (Stone, IAEA, INDC(NDS)-0833, 2021).", "The isomer shift is against EuF₃, from the density at the nucleus by a straight line that is fitted to the measured shifts of 26 sites. It spreads the shifts of Eu(II) about half as widely again as they are measured. For Eu(III) it has held only in oxides and a fluoride. Beside Cl and Br, r²SCAN left that ion partly divalent, and its shift 4 mm/s too low. We haven't compared this nucleus's calculated couplings with measured ones.", "Spin–orbit coupling is left out, which can move the gradients at and beside Eu. In our tests it moved some heavy elements' by next to nothing, and Bi's in Bi₂Se₃ by over half.", "The gradients are those of the magnetic state, whose order, uneven filling of the orbitals or slight distortion can give a site a gradient or an asymmetry that the structure's symmetry forbids.", "In a metal, Eu that is really trivalent or of intermediate valence can come out too nearly divalent, with a shift that is several mm/s too low.", "The remaining notes are on the crystal's structure and ground state.", "r²SCAN puts Eu's filled 4f levels too high, which narrows the gap of a compound of divalent Eu or closes it, and its volume can be 5% too small.", "r²SCAN can choose the wrong magnetic order in a metal."], "structure": {"cell": {"a": 4.063, "b": 11.243, "c": 6.879}, "sites": [["Eu", "4c", 0, 0.0541, 0.25], ["Cu", "4c", 0, 0.7776, 0.25], ["Ga", "8f", 0, 0.3358, 0.0589]], "relaxed_in": "r²SCAN", "starting_structure": "a calculated one from the Alexandria database"}, "values": {"sites": {"Eu": {"isomer_shift_mm_per_s": -8.4, "quadrupole_coupling_mm_per_s": 14.04, "Vzz_1e21_V_per_m2": 11.2, "asymmetry": 0.63, "Vzz_axis": "along c"}}}, "ground_state": {"method": "r²SCAN", "program": "dft", "energy_above_hull_meV_per_atom": 24, "magnetic_order": "antiferromagnetic"}, "notes_on_the_results": {"notes": ["No hyperfine field is given, since in our tests at Eu and Gd its contact part was 3 to 8 times the whole measured field."]}, "run_times": {"this_property": ["r²SCAN single point with electric field gradients, 2 runs (16 atoms, spin-polarised): 64 s (280 k-points) and 2.9 min (640 k-points) on 16 vCPUs (Intel Xeon)."]}}